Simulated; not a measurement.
{"formula": "Ba2Ge2Te5", "space_group": "Pna2_1", "property": "relaxed structure and formation energy", "method": {"name": "r²SCAN+rVV10", "program": "dft", "known_error": "On compounds with a large volume per atom in our tests, it missed measured formation enthalpies by 0.06 eV per atom and volumes by 1.7% on average. Its competing phases and elements may have used any of our builds. Put on one zero, their energies agreed within 0.13 meV per atom in nine of ten, but about one magnetic run in fifty ended in another state."}, "notes": ["A learned potential took the relaxation's first steps, and DFT finished it. No distortion of lower symmetry was looked for, except any that an order of spins or orbitals brings, so the crystal may be unstable against one.", "The values with spin–orbit coupling rest on a further run, with no atom moved. All the others leave it out.", "The hull is built from a list of measured and predicted phases of these elements, in the same method. Most of those were relaxed by a learned potential and then loosely by DFT, which in a few left the potential's cell as it was.", "A label such as Ba1 counts that element's sites, in the structure's order.", "The formation energy is relative to bcc Ba, diamond Ge and trigonal Te.", "Our list of phases has no other structure of this formula, so none was compared.", "Without spin–orbit coupling, a narrow gap in r²SCAN+rVV10 of a compound of Sb, Te, Hg or Tl can be too wide as well as too narrow."], "structure": {"cell": {"a": 13.426, "b": 9.211, "c": 9.993}, "sites": [["Ba", "4a", 0.1658, 0.1044, 0], ["Ba", "4a", 0.181, 0.0613, 0.4829], ["Ge", "4a", 0.0223, 0.3213, 0.6901], ["Ge", "4a", 0.0634, 0.5246, 0.3563], ["Te", "4a", 0.0044, 0.9545, 0.2382], ["Te", "4a", 0.0551, 0.6774, 0.9483], ["Te", "4a", 0.0811, 0.7013, 0.5549], ["Te", "4a", 0.2116, 0.3766, 0.2624], ["Te", "4a", 0.2151, 0.3441, 0.7178]], "relaxed_in": "r²SCAN+rVV10", "before_relaxation": {"source": "a calculated one from the Materials Project", "space_group": "Pna2_1", "cell": {"a": 13.618, "b": 9.336, "c": 10.078}, "sites": [["Ba", "4a", 0.1652, 0.1037, 0], ["Ba", "4a", 0.1816, 0.0609, 0.4821], ["Ge", "4a", 0.0221, 0.3218, 0.6899], ["Ge", "4a", 0.0637, 0.5259, 0.3557], ["Te", "4a", 0.0042, 0.9513, 0.2361], ["Te", "4a", 0.0527, 0.6747, 0.9484], ["Te", "4a", 0.0834, 0.7008, 0.5522], ["Te", "4a", 0.2104, 0.3789, 0.2628], ["Te", "4a", 0.2124, 0.3433, 0.7183]]}}, "values": {"formation_energy_eV_per_atom": -1.028, "energy_above_hull_meV_per_atom": 0, "cohesive_energy_eV_per_atom": 3.82, "band_gap_eV": 0.97, "gap_is_direct": false, "least_direct_gap_eV": 1.04, "density_g_per_cm3": 5.69, "volume_Å3_per_atom": 34.33, "magnetic_order": "none", "formation_energy_with_spin_orbit_eV_per_atom": -1.023, "band_gap_with_spin_orbit_eV": 0.93, "least_direct_gap_with_spin_orbit_eV": 1.0, "dimensions_of_bonding": 3, "is_polar": true, "nearest_neighbours_Å": {"Ge–Ge": 2.47, "Ge–Te": 2.58, "Ba–Te": 3.5}, "neighbours": {"Ba1": "9 Te at 3.50 to 4.24 Å and 2 Ge at 3.98 and 4.16 Å [1 more Ge at 4.82 Å]", "Ba2": "9 Te at 3.54 to 4.00 Å and 1 Ge at 3.82 Å", "Ge1": "1 Ge at 2.47 Å, 3 Te (2 at 2.61 and 1 at 2.63 Å) and 1 Ba at 3.82 Å [GeTe₃, with angles of 97, 101 and 119°; 1 more Ba at 4.16 Å]", "Ge2": "1 Ge at 2.47 Å and 3 Te (1 at 2.58, 1 at 2.59 and 1 at 2.62 Å) [GeTe₃, with angles of 103, 104 and 123°]", "Te1, Te4 and Te5": "1 Ge at 2.59 to 2.61 Å and 4 Ba at 3.50 to 3.68 Å", "Te2": "2 Ge at 2.62 and 2.63 Å (95° apart) and 3 Ba (1 at 3.72, 1 at 4.00 and 1 at 4.24 Å)", "Te3": "1 Ge at 2.58 Å and 3 Ba (1 at 3.56, 1 at 3.65 and 1 at 3.81 Å)"}, "lowest_mixture_of_other_formulas": [{"formula": "Ba2GeTe5", "space_group": "Pnma", "share_of_atoms": 0.889, "formation_energy_eV_per_atom": -1.123, "structure_is_by_analogy": true}, {"formula": "Ge", "share_of_atoms": 0.111}], "energy_above_that_mixture_meV_per_atom": -30}, "measured": ["Measured: density 5.76 g/cm³ (orthorhombic, directly measured).", "Measured: density 5.74 g/cm³ (orthorhombic, calculated from X-ray cell)."], "notes_on_the_results": {"notes": ["Through its 9 Te, Ba1 shares faces with 5 Ba, edges with 3 Ge, and corners with 8 Ba and 4 Ge. Through its 9 Te, Ba2 shares faces with 5 Ba and 1 Ge, an edge with 1 Ge, and corners with 8 Ba and 6 Ge. Through its 3 Te, Ge1 shares a face with 1 Ba, edges with 2 Ba, and corners with 4 Ba and 1 Ge (Ge–Te–Ge 95°). Through its 3 Te, Ge2 shares edges with 2 Ba, and corners with 6 Ba and 1 Ge (Ge–Te–Ge 95°).", "The relaxed crystal is itself among the listed phases, one from the Materials Project, and the Materials Project or the COD lists a sample in its space group.", "No moments survive from a start with parallel spins.", "The band gap is indirect, from a point near k = (0.5, 0.5, 0.44) to the zone-boundary point k = (0, 0.5, 0.5). At their nearest, the two edges' k-points lie 0.24 Å⁻¹ apart. The least direct gap lies at the zone-boundary point k = (0, 0.5, 0.5). Here k is in the reciprocal axes of the conventional cell."]}, "run_times": {"relaxation_and_ground_state": ["The learned potential PET-MAD, first guess at the structure, which DFT may not use (36 atoms): 13 s on 4 vCPUs (AMD EPYC).", "r²SCAN+rVV10 single point, 2 runs (36 atoms): 30 s (8 k-points, spin-polarised) and 48 s (36 k-points) on 16 vCPUs (AMD EPYC).", "r²SCAN+rVV10 single point (36 atoms, 8 k-points): 37 s on 4 vCPUs (AMD EPYC).", "r²SCAN+rVV10 relaxation (36 atoms, 8 k-points, 7 steps): 48 s on 16 vCPUs (AMD EPYC).", "r²SCAN+rVV10 single point with band energies, 4 runs (36 atoms, 8 k-points): from 37 s (bands at 14 k-points) to 99 s (bands at 53 k-points) on 16 vCPUs (AMD EPYC), summing to 4.2 min.", "r²SCAN+rVV10+SOC single point with band energies (36 atoms, 8 k-points, bands at 13 k-points): 2.5 min on 16 vCPUs (AMD EPYC).", "Together these used 2.4 vCPU-hours."]}}